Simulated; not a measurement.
{"formula": "KAlTe2", "space_group": "I4/mcm", "property": "band gap", "method": {"name": "HSE06, without phonons or spin–orbit coupling, but for the values that name the coupling", "program": "dft", "known_error": "In our tests on 150 semiconductors to which it gave 1 to 4 eV, HSE06 missed the measured gap by 0.3 eV on average, and was up to about 1 eV too narrow in ionic ones."}, "notes": ["HSE06's band edges were sought on its k-mesh, at points where the ground state's bands lie at or near their edges, and where its own levels pointed to a narrower gap. So a place that symmetry doesn't fix is usually taken from those bands, and is only rough.", "The change that spin–orbit coupling makes to the gap is from HSE06 made self-consistent with it.", "In our tests on 16 gaps under 4 eV, HSE06 with the coupling was 0.2 eV narrower than measured on average, and it can be 1 eV narrower in an ionic crystal.", "Coordinates of k are in the reciprocal axes of the conventional cell."], "values": {"band_gap_eV": 2.43, "gap_type": "indirect", "valence_top_at": "near k = (0.26, 0.26, 0)", "conduction_bottom_at": "zone-boundary point k = (1, 0, 0)", "least_direct_gap_eV": 2.54, "least_direct_gap_at": "zone-boundary point k = (1, 0, 0)", "band_gap_with_spin_orbit_eV": 2.26, "least_direct_gap_with_spin_orbit_eV": 2.53}, "structure": {"cell": {"a": 8.559, "c": 6.927}, "sites": [["K", "4a", 0, 0, 0.25], ["Al", "4b", 0, 0.5, 0.25], ["Te", "8h", 0.1654, 0.6654, 0]], "relaxed_in": "r²SCAN+rVV10", "starting_structure": "a calculated one from the Materials Project"}, "ground_state": {"method": "r²SCAN+rVV10", "program": "dft", "energy_above_hull_meV_per_atom": 0, "band_gap_eV": 2.1, "band_gap_with_spin_orbit_eV": 1.94, "magnetic_order": "none"}, "run_times": {"this_property": ["HSE06 single point with band energies, 2 runs (8 atoms): 8 s (3×3×3 k-mesh, bands at 2 k-points) and 25 s (45 k-points, bands at 5 k-points) on 16 vCPUs.", "HSE06+SOC single point with band energies (8 atoms, 3×3×3 k-mesh, bands at 2 k-points): 87 s on 16 vCPUs (Intel Xeon).", "Together these used 32 vCPU-minutes."]}}